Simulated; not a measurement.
{"formula": "Cs4SnGe3Br12", "space_group": "Im-3m", "property": "effective masses", "method": {"name": "r²SCAN+rVV10 without spin–orbit coupling or phonons, as the bare bands' conductivity masses, averaged over each edge's carriers at 300 K", "program": "The DFT code and BoltzTraP2 26.3.1"}, "notes": ["The distance to the next band is the least at one k-point, among the states within 0.1 eV of the edge.", "A density-of-states mass gives the effective density of states at 300 K, and can lie under the conductivity mass where a band isn't parabolic.", "Spin–orbit coupling on its heavy atoms can change the masses markedly.", "The calculated cell is nearly 4 copies of a smaller one. That folds the bands, so the next band can be the same one, brought from another wavevector.", "The remaining notes are on the crystal's structure and ground state.", "With spin–orbit coupling a gap in r²SCAN+rVV10 is usually too narrow, so it needn't be nearer the real one than the gap without."], "caution": "Some of these results are doubtful; see the notes after them.", "structure": {"cell": {"a": 11.128}, "sites": [["Cs", "8c", 0.25, 0.25, 0.25], ["Sn", "2a", 0, 0, 0], ["Ge", "6b", 0, 0.5, 0.5], ["Br", "12d", 0.25, 0, 0.5], ["Br", "12e", 0.2565, 0, 0]], "relaxed_in": "r²SCAN+rVV10", "starting_structure": "a calculated one from the Alexandria database"}, "values": {"electron_mass_mₑ": 0.25, "electron_density_of_states_mass_mₑ": 0.78, "effective_density_of_conduction_states_at_300_K_per_cm3": 1.7e+19, "distance_to_the_next_conduction_band_eV": 0.0, "hole_mass_mₑ": 0.056, "hole_density_of_states_mass_mₑ": 0.049, "effective_density_of_valence_states_at_300_K_per_cm3": 2.7e+17, "distance_to_the_next_valence_band_eV": 1.95}, "ground_state": {"method": "r²SCAN+rVV10", "program": "dft", "energy_above_hull_meV_per_atom": 17, "magnetic_order": "none"}, "notes_on_the_results": {"notes": ["Three bands meet at the conduction bottom, to within 5 meV.", "The gap of these bands, 0.45 eV, is well under HSE06's, 0.77, so a light band's mass is probably too light.", "The remaining notes are on the crystal's structure and ground state.", "In r²SCAN+rVV10, a gap as narrow as this crystal's is often half the real one, or less."], "on_the_method": {"known_error": "These bands' gap is far from HSE06's, which our tests don't cover, and a light band's mass can then be off by a factor of two or more."}}, "run_times": {"this_property": ["r²SCAN+rVV10 single point with band energies, 6 runs (20 atoms, 32 k-points): from 11 s (bands at 10 k-points) to 1.9 min (bands at 320 k-points) on 16 vCPUs (Intel Xeon), summing to 5.3 min.", "r²SCAN+rVV10 single point with band energies (20 atoms, 32 k-points, bands at 1 k-point): 24 s on 4 vCPUs (Intel Xeon).", "BoltzTraP2, band interpolation and Boltzmann transport (20 atoms, 4 bands, 414 irreducible k-points): 5 s on 4 vCPUs (Intel Xeon).", "Together these used 86 vCPU-minutes."]}}